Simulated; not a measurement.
{"formula": "CaAs2", "space_group": "Cmcm", "property": "relaxed structure and formation energy", "method": {"name": "r²SCAN", "program": "dft", "known_error": "On compounds other than oxides and halides in our tests, it missed measured formation enthalpies by 0.06 eV per atom and volumes by 1.6% on average. Its competing phases and elements may have used any of our builds. Put on one zero, their energies agreed within 0.13 meV per atom in nine of ten, but about one magnetic run in fifty ended in another state."}, "notes": ["A learned potential took the relaxation's first steps, and DFT finished it. No distortion of lower symmetry was looked for, except any that an order of spins or orbitals brings, so the crystal may be unstable against one.", "The hull is built from a list of measured and predicted phases of these elements, in the same method. Most of those were relaxed by a learned potential and then loosely by DFT, which in a few left the potential's cell as it was.", "The states at the Fermi level are averaged over about 0.1 eV.", "A label such as As1 counts that element's sites, in the structure's order.", "The formation energy is relative to fcc Ca and black As (not its usual form)."], "structure": {"cell": {"a": 4.211, "b": 16.757, "c": 3.814}, "sites": [["Ca", "4c", 0, 0.1126, 0.25], ["As", "4c", 0, 0.4507, 0.25], ["As", "4c", 0, 0.7445, 0.25]], "relaxed_in": "r²SCAN", "before_relaxation": {"source": "a guess, made by putting other elements into another crystal's structure, and relaxing or resizing it with learned potentials", "space_group": "Cmcm", "cell": {"a": 4.175, "b": 16.957, "c": 3.827}, "sites": [["Ca", "4c", 0, 0.1119, 0.25], ["As", "4c", 0, 0.4517, 0.25], ["As", "4c", 0, 0.747, 0.25]]}}, "values": {"formation_energy_eV_per_atom": -0.799, "energy_above_hull_meV_per_atom": 81, "cohesive_energy_eV_per_atom": 3.41, "band_gap_eV": 0.0, "states_at_fermi_level_per_eV_per_atom": 0.19, "unenhanced_sommerfeld_coefficient_mJ_per_K2_per_mol_of_atoms": 0.44, "density_g_per_cm3": 4.69, "volume_Å3_per_atom": 22.43, "magnetic_order": "none", "dimensions_of_bonding": 3, "is_polar": false, "nearest_neighbours_Å": {"As–As": 2.52, "Ca–As": 3.03}, "neighbours": {"Ca": "10 As (8 at 3.03 to 3.06 and 2 at 3.43 Å)", "As1": "2 As at 2.52 Å (98° apart) and 6 Ca (4 at 3.03 and 2 at 3.43 Å)", "As2": "4 As at 2.85 Å and 4 Ca (2 at 3.05 and 2 at 3.06 Å)"}, "shortest_distances_of_other_pairs_Å": {"Ca–Ca": 3.81}, "lowest_mixture_of_other_formulas": [{"formula": "CaAs3", "space_group": "P-1", "share_of_atoms": 0.667, "formation_energy_eV_per_atom": -0.675, "structure_is_from": "the Materials Project"}, {"formula": "CaAs", "space_group": "P-62m", "share_of_atoms": 0.333, "formation_energy_eV_per_atom": -1.288, "structure_is_from": "the Materials Project"}], "energy_above_that_mixture_meV_per_atom": 81}, "notes_on_the_results": {"notes": ["Through its 10 As, Ca shares faces with 6 Ca, edges with 8 Ca, and corners with 4 Ca.", "Another structure of this formula, one built by analogy with a form of CaSb₂, in space group P2_1/m, lies 59 meV per atom below the crystal. That structure has a formation energy of −0.858 eV per atom and 23.1 Å³ per atom, and is listed with 6 atoms in its primitive cell. On its own mesh of k-points, that structure's gap is 0.1 eV in r²SCAN (a full calculation, which looks between those k-points, may find it up to 1 eV narrower, or closed).", "The relaxed crystal is itself among the listed phases, one built by analogy with a form of CaBi₂.", "No moments survive from a start with parallel spins.", "Its electrons could fill whole bands, but these overlap the next by at least 1.21 eV."]}, "run_times": {"relaxation_and_ground_state": ["The learned potential PET-MAD, first guess at the structure, which DFT may not use (6 atoms): 8 s on 4 vCPUs (AMD EPYC).", "r²SCAN single point, 4 runs (6 atoms): from 10 s (270 k-points, light settings) to 21 s (630 k-points) on 4 vCPUs (Intel Xeon), summing to 60 s.", "r²SCAN relaxation (6 atoms, 270 k-points, 6 steps): 23 s on 4 vCPUs (Intel Xeon).", "r²SCAN relaxation (6 atoms, 630 k-points, 5 steps): 8 s on 16 vCPUs (Intel Xeon).", "r²SCAN single point with band energies (6 atoms, 320 k-points, bands at 286 k-points): 4 s on 16 vCPUs (AMD EPYC).", "Together these used 9.3 vCPU-minutes."]}}